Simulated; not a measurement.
{"formula": "Y6SnSe2S3", "space_group": "C2/m", "property": "orbital make-up of the electronic states", "method": {"name": "r²SCAN, with Löwdin's projections of the states", "program": "our DFT code", "known_error": "In our tests on 61 crystals, our DFT code and VASP agreed within 0.05 eV on a centre and 1 point on a share nine times in ten, but another choice of orbitals often changes a share by 10 to 60% of itself, and typically moves a centre by 0.1 eV, or by 0.3 for an early metal's d and 0.7 for a metal's p."}, "notes": ["Our DFT code projects the states on free atoms' orbitals, made orthogonal by Löwdin's method, and our own script averages over energy, so counts and shares are approximate.", "A shell's centre is the mean energy of the middle 80% of its filled states, over all its element's atoms, and its marks are the means around their 10% and 90% points. Its count includes its share of the bonds, so a formally empty shell has one too.", "Energies are from the Fermi level, and states are counted down to −17 eV. A shell may have gaps between its marks, so its centre is a mean and needn't be a level. Weight in a distant band can pull a mark far out, and the centre too.", "Densities of states are of both spins, and are converged to about 5%, except beside narrow peaks and in dips. Those at the Fermi level are averaged over about 0.1 eV, so beside a steep edge they take in its tail.", "The rest of the states lies in shells that aren't named, such as most elements' outer s, or in no orbital, as between the atoms. Most metals' empty p shells aren't projected on, so their neighbours' counts and shares take in part of that weight.", "The d shell of Y is wide enough to take in part of the neighbours' states, so its weight in the filled states and at the Fermi level can be too high.", "These states are calculated without spin–orbit coupling, which would split Se 4p and Sn 5p."], "values": {"filled_shells": {"Y 4d": {"electrons_per_atom": 2.1, "centre_eV": null, "lower_mark_eV": null, "upper_mark_eV": -0.4}, "Sn 5s": {"electrons_per_atom": 1.3, "centre_eV": -7.61, "lower_mark_eV": -8.2, "upper_mark_eV": -5.8}, "Sn 5p": {"electrons_per_atom": 3.2, "centre_eV": -1.9, "lower_mark_eV": -3.7, "upper_mark_eV": -0.9}, "Se 4p": {"electrons_per_atom": 4.7, "centre_eV": -4.76, "lower_mark_eV": -6.0, "upper_mark_eV": -3.9}, "S 3p": {"electrons_per_atom": 4.6, "centre_eV": -5.5, "lower_mark_eV": -6.4, "upper_mark_eV": -4.6}}, "states_at_the_fermi_level_per_eV_per_atom": 0.31, "mean_states_per_eV_per_atom_in_ranges_from_the_fermi_level": {"−1.5 to 0 eV": 0.27, "−0.3 to 0 eV": 0.37, "0 to 0.3 eV": 0.36, "0 to 1.5 eV": 0.54}, "shares_at_the_fermi_level_percent": {"Y 4d": 78, "Sn 5p": 6, "S 3p": 4, "Se 4p": 3, "the rest": 8}, "states_at_the_fermi_level_per_eV_per_atom_of_its_element": {"Y 4d": 0.49, "Sn 5s": 0.002, "Sn 5p": 0.24, "Se 4p": 0.06, "S 3p": 0.046}}, "structure": {"cell": {"a": 17.712, "b": 4.03, "c": 8.15, "beta": 103.65}, "sites": [["Y", "4i", 0.1611, 0, 0.5941], ["Y", "4i", 0.1715, 0, 0.0704], ["Y", "4i", 0.4969, 0, 0.2646], ["Sn", "2a", 0, 0, 0], ["Se", "4i", 0.3301, 0, 0.6624], ["S", "2c", 0, 0, 0.5], ["S", "4i", 0.3328, 0, 0.1702]], "relaxed_in": "r²SCAN", "starting_structure": "a calculated one from the Alexandria database"}, "ground_state": {"method": "r²SCAN", "program": "our DFT code", "energy_above_hull_meV_per_atom": 38, "magnetic_order": "none"}, "notes_on_the_results": {"notes": ["Part of Y 4d lies far down, among the s bands, which pull its lower mark down to −10.1 eV, and can pull its centre too, which comes out at −3.57 eV, so neither is given as a value.", "Within 1.5 eV of the Fermi level the density of states, per eV and atom and averaged over about 0.1 eV, is highest (0.81) at the upper end of that range. Within 1.5 eV of the Fermi level it is lowest (0.17) at −1.45 eV."]}, "run_times": {"this_property": ["Our DFT code, r²SCAN single point with density of states (12 atoms, 405 k-points, 2,601-point k-mesh for the density of states): 94 s on 16 vCPUs (AMD EPYC)."]}}